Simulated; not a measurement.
{"layers_of": "TiCp", "formula": "TiC5H5", "series": "Only the coverage changes.", "abbreviations": {"Cp": "cyclopentadienyl, C5H5"}, "face": "Ti₅Si₃(0001)", "about": "Part of a network of reactions for the thermal atomic layer deposition of Ti5Si3 on itself. The slab was cut from the crystal at rev-vdW-DF2's lattice (a = 7.444, c = 5.105 Å), and is 7.7 Å thick, with its lowest 53% of atoms held and Si and Ti outermost. In rev-vdW-DF2 it had the lowest surface energy of 13 endings of 3 low-index faces that aren't polar, each in its smallest cell, at chemical potentials midway between those of the film's equilibria with its two neighbouring solids. It's a magnet in rev-vdW-DF2, with up to 0.3 μB on an atom, and the learned potentials that proposed its structures take no spin. In rev-vdW-DF2's tests of this slab with Cl, CO and an adatom, a finer k-mesh than the energies' moved an energy of adsorption by up to 0.005 eV (0.2%), and more held layers by 0.08 eV (3.8%), where the percentages are of those energies' mean size. The moments lie in the slab's held underside, and the calculated crystal has none. They vary by a few μB a cell with the method and the k-mesh, at little cost in energy. r²SCAN+rVV10 would make the clean slab a stronger magnet, and 10 meV an atom lower than without spin, but that state isn't used.", "method": "Plane-wave PAW DFT in our DFT code. rev-vdW-DF2 made the structures and vibrations, from starts that learned potentials proposed, and r²SCAN+rVV10, optB88-vdW and RPBE are single points on those structures. optB88-vdW is close kin to rev-vdW-DF2, so their agreement shows little. RPBE has no dispersion, so it binds large fragments too weakly, to the slab and to each other. A star marks what is adsorbed. Energies are electronic, with no zero-point energy unless they say so. PET-MAD ran with D3 dispersion. The slab is Ti54Si36, with its lowest 48 atoms held, in a cell of 1.44 nm² by 27.5 Å, with a dipole correction. Its k-mesh is 2×2 shifted for structures and 2×2 shifted for energies, which are extrapolated from a Gaussian smearing of 0.2 eV. Each energy had a search for lower electronic states. rev-vdW-DF2's also tested for a magnet, and the other methods have spin only where it found one. Each layer is the lowest that was found with every copy whole and touching the slab, and with no atom of the slab over about 1.8 Å from its site. It has to repeat with the cell, so an order that doesn't fit is missed. Copies may not come within bonding distance, of about 1.25 single bonds, except by metal, Si or B atoms, or as bare P. Nothing here tests a layer against breaking up, or against a compound of the film. The cell holds only a few copies, and some counts can't pack evenly in it. So where the binding jumps, and by how much, depends on the cell as well as on the ligand. ", "known_errors": ["Against 9 binding energies of H, O and small molecules on Ru, Rh and Ir, derived from measurements, the mean absolute error was 0.33 eV (29% of the mean size) in rev-vdW-DF2, 0.49 (43%) in r²SCAN+rVV10, 0.33 (29%) in optB88-vdW and 0.29 (25%) in RPBE. In rev-vdW-DF2, all of them were too strong. RPBE's error is mostly that of NH₃ and two alkanes, which it binds too weakly or not at all. In rev-vdW-DF2, 7 differences between them of over 0.2 eV (0.61 on average) were 25% off, and 100% had the right sign. So rev-vdW-DF2 missed our pass mark (0.2 eV and 25%, with differences under 50% off and 85% right in sign). Trends between faces are barely tested. No measured case had a halogen, a precursor or a large ligand, or was on Mo or a compound.", "Against the 7 densest layers seen in vacuum on Ru and Rh, the mean absolute error was 0.10 of a layer (17% of the mean size) in rev-vdW-DF2, 0.14 (23%) in r²SCAN+rVV10, 0.10 (17%) in optB88-vdW and 0.08 (14%) in RPBE. Ours end where one more molecule binds by under 30 kT, partly at assumed temperatures, and Cl's and Br's were 56% and 31% too dense in rev-vdW-DF2, though slow sticking may limit the measured ones. Against 2 measured falls of binding with coverage on Ru, the mean absolute error was 0.18 eV (41% of the mean size) in rev-vdW-DF2, 0.15 (34%) in r²SCAN+rVV10, 0.18 (40%) in optB88-vdW and 0.07 (16%) in RPBE. So rev-vdW-DF2 met our pass mark (20% in the layers, and 0.2 eV and 50% in the falls). No measured case was of a large ligand, or on Mo or a compound.", "For 42 random fragments and faces, a search twice as long from another seed differed by 0.010 eV a copy on average over 216 counts (4% of their mean change with coverage), and 0.24 at worst, where no atom of the slab had moved by over 0.8 Å. Where one had, it was 0.037 eV a copy on average over 69 counts (11% of their mean change with coverage), and 0.23 at worst.", "In 54 random cases with no spin in the narrower cells, VASP's r²SCAN+rVV10 gave the changes in a copy's mean energy with coverage within 0.011 eV of this program's on average (2.4% of their mean size), and 0.05 eV at worst."], "search": "At each count the learned potential PET-MAD began 64 to 96 relaxations, of ordered and random arrangements and of changes to the lowest. Another learned potential also ranked the lowest, with short anneals. DFT relaxed up to 5 of each count, and a lower one may exist.", "reaction": "Ti(solid) + 5 CH4(g) → Ti(Cp)* + 7.5 H2(g)", "how_to_read": "A further copy's energy is the mean for those added since the row before. Structures have z from the clean slab's highest atom, and leave out H. Distances between copies leave out H.", "clean_face_in_rev-vdW-DF2": {"sides_Å": [[12.89, 0.0], [-6.45, 11.17]], "repeats_of_its_smallest_cell": 3, "work_function_eV": 4.54, "highest_atoms_Å": "Ti 4.30 7.44 -1.14; Ti 4.30 0.00 -1.13; Ti -2.15 3.72 -1.13; Ti 2.15 3.72 -1.13; Ti -4.30 7.44 -1.14; Ti 8.60 0.00 -1.13; Ti 0.00 5.57 -0.20; Ti 6.45 9.29 -0.20; Ti 6.45 1.84 -0.20; Ti 4.82 4.66 -0.20; Ti -1.62 8.38 -0.20; Ti 11.27 0.94 -0.21; Ti 1.63 8.38 -0.20; Ti 1.63 0.94 -0.20; Ti 8.08 4.66 -0.20; Si 0.00 2.87 0.00; Si 6.45 6.60 0.00; Si 0.00 10.32 0.00; Si 2.49 6.01 0.00; Si -3.96 9.73 0.00; Si 8.94 2.28 0.00; Si 3.96 9.73 0.00; Si 3.96 2.28 0.00; Si -2.49 6.01 0.00"}, "layers": [{"copies": 1, "per_nm²": 0.7, "each_further_copy_eV": {"rev-vdW-DF2": 3.22, "r²SCAN+rVV10": 3.8, "optB88-vdW": 3.2, "RPBE": 4.4, "range": "1.20 eV, 33% of their mean size (0.60 eV without RPBE)", "signs": "agree"}, "in_rev-vdW-DF2": {"copies_by_their_bonds": {"Ti to 3 Si and 4 Ti": 1}, "bonds_to_the_slab_Å": {"Ti–Si": "2.63", "Ti–Ti": "2.65 to 3.23"}, "mean_bader_charge_e": 0.72, "work_function_eV": 4.3, "moment_of_the_cell_μB": {"clean": 1.9, "with_it": 4.73}, "largest_move_of_a_slab_atom_Å": 0.16, "structure_Å": "Ti 10.74 3.72 1.36; C 9.54 3.84 3.38; C 10.28 2.62 3.39; C 11.66 2.94 3.40; C 11.78 4.36 3.37; C 10.47 4.92 3.38"}}, {"copies": 2, "per_nm²": 1.4, "each_further_copy_eV": {"rev-vdW-DF2": 3.22, "r²SCAN+rVV10": 3.84, "optB88-vdW": 3.26, "RPBE": 4.81, "range": "1.59 eV, 42% of their mean size (0.62 eV without RPBE)", "signs": "agree"}, "mean_of_all_copies_eV": {"rev-vdW-DF2": 3.22, "r²SCAN+rVV10": 3.82, "optB88-vdW": 3.23, "RPBE": 4.61}, "in_rev-vdW-DF2": {"copies_by_their_bonds": {"Ti to 3 Si and 4 Ti": 2}, "bonds_to_the_slab_Å": {"Ti–Si": "2.59 to 2.72", "Ti–Ti": "2.65 to 3.37"}, "to_the_nearest_other_copy_Å": "4.04", "work_function_eV": 3.96, "moment_of_the_cell_μB": {"clean": 1.9, "with_it": 3.5}, "largest_move_of_a_slab_atom_Å": 0.21, "structure_Å": "Ti 10.65 3.63 1.37; C 11.14 1.73 2.63; C 9.84 2.14 3.04; C 9.95 3.42 3.63; C 11.33 3.79 3.64; C 12.07 2.74 3.05; Ti 8.47 7.41 1.37; C 6.75 7.47 3.03; C 7.90 6.90 3.62; C 8.93 7.89 3.64; C 8.42 9.07 3.05; C 7.08 8.80 2.62"}}, {"copies": 3, "per_nm²": 2.1, "each_further_copy_eV": {"rev-vdW-DF2": 3.18, "r²SCAN+rVV10": 3.76, "optB88-vdW": 3.02, "RPBE": 4.05, "range": "1.03 eV, 29% of their mean size (0.74 eV without RPBE)", "signs": "agree"}, "mean_of_all_copies_eV": {"rev-vdW-DF2": 3.21, "r²SCAN+rVV10": 3.8, "optB88-vdW": 3.16, "RPBE": 4.42}, "in_rev-vdW-DF2": {"copies_by_their_bonds": {"Ti to 3 Si and 4 Ti": 3}, "bonds_to_the_slab_Å": {"Ti–Si": "2.63 to 2.64", "Ti–Ti": "2.66 to 3.24"}, "to_the_nearest_other_copy_Å": "5.05 to 5.08", "work_function_eV": 4.15, "moment_of_the_cell_μB": {"clean": 1.9, "with_it": 7.32}, "largest_move_of_a_slab_atom_Å": 0.16, "structure_Å": "Ti 2.14 3.72 1.36; C 1.42 4.74 3.38; C 0.96 3.40 3.39; C 2.09 2.53 3.40; C 3.26 3.34 3.42; C 2.85 4.70 3.40; Ti 8.59 7.44 1.36; C 7.95 6.40 3.39; C 9.36 6.46 3.38; C 9.74 7.84 3.39; C 8.55 8.62 3.42; C 7.44 7.73 3.41; Ti 8.60 0.00 1.36; C 7.44 0.29 3.40; C 7.98 -1.02 3.41; C 9.40 -0.91 3.40; C 9.73 0.47 3.38; C 8.52 1.21 3.40"}}, {"copies": 4, "per_nm²": 2.8, "each_further_copy_eV": {"rev-vdW-DF2": 3.6, "r²SCAN+rVV10": 4.21, "optB88-vdW": 3.67, "RPBE": 5.93, "range": "2.33 eV, 54% of their mean size (0.61 eV without RPBE)", "signs": "agree"}, "mean_of_all_copies_eV": {"rev-vdW-DF2": 3.31, "r²SCAN+rVV10": 3.9, "optB88-vdW": 3.29, "RPBE": 4.8}, "in_rev-vdW-DF2": {"copies_by_their_bonds": {"Ti to 3 Si and 4 Ti": 2, "C to 1 Ti; Ti to 3 Si and 4 Ti": 1, "Ti to 3 Si and 3 Ti": 1}, "bonds_to_the_slab_Å": {"C–Ti": "2.65", "Ti–Si": "2.59 to 2.73", "Ti–Ti": "2.66 to 3.41"}, "to_the_nearest_other_copy_Å": "3.39 to 3.58", "work_function_eV": 3.84, "moment_of_the_cell_μB": {"clean": 1.9, "with_it": 0.24}, "largest_move_of_a_slab_atom_Å": 0.22, "structure_Å": "Ti -4.41 7.57 1.38; C -4.87 7.28 3.72; C -3.95 8.36 3.61; C -4.58 9.41 2.91; C -5.89 8.97 2.52; C -6.08 7.66 3.08; Ti 10.73 3.71 1.48; C 9.77 2.77 3.46; C 11.18 2.66 3.57; C 11.71 3.98 3.63; C 10.64 4.90 3.54; C 9.43 4.14 3.42; Ti 2.15 10.97 1.38; C 1.70 8.96 2.48; C 2.98 9.37 2.95; C 2.83 10.59 3.65; C 1.43 10.91 3.67; C 0.74 9.90 2.98; Ti 2.27 3.86 1.38; C 4.27 4.29 2.53; C 3.40 5.37 2.89; C 2.30 4.83 3.58; C 2.49 3.42 3.71; C 3.71 3.09 3.08"}}, {"copies": 5, "per_nm²": 3.5, "each_further_copy_eV": {"rev-vdW-DF2": 5.27, "r²SCAN+rVV10": 5.83, "optB88-vdW": 5.26, "RPBE": 7.58, "range": "2.32 eV, 39% of their mean size (0.57 eV without RPBE)", "signs": "agree"}, "mean_of_all_copies_eV": {"rev-vdW-DF2": 3.7, "r²SCAN+rVV10": 4.29, "optB88-vdW": 3.68, "RPBE": 5.36}, "in_rev-vdW-DF2": {"copies_by_their_bonds": {"Ti to 3 Si and 4 Ti": 2, "C to 1 Ti; H to 1 Ti; Ti to 3 Si and 4 Ti": 1, "C to 1 Ti; H to 1 Ti; Ti to 3 Si and 3 Ti": 1, "Ti to 3 Si and 3 Ti": 1}, "bonds_to_the_slab_Å": {"C–Ti": "2.51 to 2.54", "H–Ti": "2.06 to 2.13", "Ti–Si": "2.58 to 3.11", "Ti–Ti": "2.67 to 3.39"}, "to_the_nearest_other_copy_Å": "2.78 to 3.19", "contacts_of_bonding_length_between_copies": {"H–Ti": 1}, "work_function_eV": 3.71, "moment_of_the_cell_μB": {"clean": 1.9, "with_it": 2.3}, "largest_move_of_a_slab_atom_Å": 0.22, "structure_Å": "Ti -2.07 10.97 1.43; C -1.01 9.76 3.18; C -1.79 10.73 3.86; C -3.16 10.47 3.59; C -3.23 9.35 2.73; C -1.89 8.93 2.41; Ti 8.62 7.07 1.53; C 8.31 6.55 3.89; C 9.71 6.38 3.66; C 9.88 5.38 2.69; C 8.57 4.95 2.27; C 7.61 5.63 3.08; Ti 4.28 7.39 1.44; C 2.96 6.79 3.33; C 4.29 6.37 3.60; C 5.10 7.54 3.67; C 4.28 8.66 3.41; C 2.95 8.19 3.21; Ti 2.03 3.63 1.40; C 0.84 4.02 3.49; C 2.20 3.73 3.81; C 2.48 2.42 3.40; C 1.31 1.88 2.79; C 0.29 2.87 2.89; Ti 8.57 0.31 1.50; C 7.88 0.74 3.80; C 8.13 1.98 3.16; C 9.53 2.02 2.87; C 10.11 0.81 3.30; C 9.09 0.02 3.89"}}, {"copies": 7, "per_nm²": 4.9, "each_further_copy_eV": {"rev-vdW-DF2": 5.66, "r²SCAN+rVV10": 6.33, "optB88-vdW": 5.76, "RPBE": 8.63, "range": "2.97 eV, 45% of their mean size (0.67 eV without RPBE)", "signs": "agree"}, "mean_of_all_copies_eV": {"rev-vdW-DF2": 4.26, "r²SCAN+rVV10": 4.87, "optB88-vdW": 4.28, "RPBE": 6.29}, "in_rev-vdW-DF2": {"copies_by_their_bonds": {"Ti to 3 Si and 4 Ti": 1, "C to 1 Ti; H to 1 Ti; Ti to 2 Si and 2 Ti": 1, "C to 1 Ti; H to 1 Ti; Ti to 3 Si and 3 Ti": 1, "Ti to 2 Si and 2 Ti": 1, "C to 1 Ti; H to 1 Ti; Ti to 3 Si and 4 Ti": 1, "C to 1 Ti (×2); C to 3 Ti; H to 1 Ti; Ti to 1 Si and 2 Ti": 1, "Ti to 1 Si and 2 Ti": 1}, "bonds_to_the_slab_Å": {"C–Ti": "2.27 to 2.56", "H–Ti": "1.87 to 2.10", "Ti–Si": "2.42 to 3.05", "Ti–Ti": "2.66 to 3.40"}, "to_the_nearest_other_copy_Å": "2.20 to 2.92", "contacts_of_bonding_length_between_copies": {"C–Ti": 6, "H–Ti": 3, "Ti–Ti": 4}, "work_function_eV": 3.22, "moment_of_the_cell_μB": {"clean": 1.9, "with_it": 1.12}, "largest_move_of_a_slab_atom_Å": 0.33, "structure_Å": "Ti -4.37 7.71 1.33; C -4.46 8.98 3.37; C -4.34 7.63 3.78; C -3.14 7.11 3.27; C -2.48 8.15 2.54; C -3.29 9.30 2.64; Ti -1.30 4.32 1.80; C 0.07 3.84 3.81; C -0.72 4.97 4.17; C -0.43 6.02 3.31; C 0.41 5.55 2.26; C 0.80 4.20 2.62; Ti 1.82 10.98 1.60; C 1.97 8.85 2.21; C 3.22 9.42 2.64; C 2.98 10.21 3.78; C 1.61 10.13 4.09; C 0.98 9.30 3.15; Ti 5.33 0.86 1.90; C 4.04 2.07 3.46; C 3.93 0.73 3.88; C 5.20 0.24 4.23; C 6.13 1.31 4.12; C 5.42 2.46 3.64; Ti 4.41 7.35 1.44; C 3.59 5.72 3.00; C 4.83 5.34 2.39; C 5.82 6.25 2.90; C 5.18 7.21 3.71; C 3.80 6.86 3.78; Ti -6.35 13.38 2.00; C -7.53 11.57 2.22; C -7.03 11.89 3.53; C -5.63 11.91 3.49; C -5.23 11.58 2.13; C -6.40 10.98 1.41; Ti 7.54 2.50 2.41; C 8.40 3.28 4.69; C 9.43 2.58 4.02; C 9.70 3.27 2.81; C 8.73 4.33 2.66; C 7.98 4.35 3.88"}}], "denser_layers": "With 8 copies PET-MAD's relaxations left no such layer: a copy rose out of contact with the slab (21 starts); a copy broke up (11 starts). DFT didn't try that count. So the last row is where the search ended, and a real layer may saturate before or after it.", "lower_structures": ["In rev-vdW-DF2, with 7 in the cell, a start in which a copy broke up ended 1.12 eV a cell lower, so that layer is at best metastable."], "whether_the_methods_agree_on_further_copies": {"margin_eV": 0.05, "on_each_member's_sign": {"agree": 6, "disagree": 0}, "on_each_pair's_order": {"agree": 12, "disagree": 0, "too_close_to_tell": 3}}, "doubts": ["Some of these results are doubtful; see the notes after them."], "notes_on_the_results": {"doubts": ["The layer of 1 has no spin in r²SCAN+rVV10, which would make the slab a stronger magnet. Its energy includes rev-vdW-DF2's change with spin less the clean slab's, of -0.05 eV.", "The layer of 1 had the program's warning on its electronic state: unconfirmed state.", "The layer of 2 has no spin in r²SCAN+rVV10, which would make the slab a stronger magnet. Its energy includes rev-vdW-DF2's change with spin less the clean slab's, of -0.06 eV.", "The layer of 2 had the program's warning on its electronic state: unconfirmed state.", "The layer of 3 has no spin in r²SCAN+rVV10, which would make the slab a stronger magnet. Its energy includes rev-vdW-DF2's change with spin less the clean slab's, of -0.20 eV.", "The layer of 4 has no spin in r²SCAN+rVV10, which would make the slab a stronger magnet. Its energy includes rev-vdW-DF2's change with spin less the clean slab's, of -0.07 eV.", "The layer of 4 had the program's warning on its electronic state: changed order.", "The layer of 5 has no spin in r²SCAN+rVV10, which would make the slab a stronger magnet. Its energy includes rev-vdW-DF2's change with spin less the clean slab's, of -0.06 eV.", "The layer of 7 has no spin in r²SCAN+rVV10, which would make the slab a stronger magnet. Its energy includes rev-vdW-DF2's change with spin less the clean slab's, of -0.01 eV."]}, "run_times": ["a search for a fragment's layers with the learned potential PET-MAD (189 atoms): 5,605 s on 16 vCPUs (Intel Xeon).", "anneals by molecular dynamics, and relaxations with a learned potential, and not DFT, 6 runs (101 to 167 atoms): 120 to 152 s each on one shared H100.", "relaxations with a learned potential, and not DFT, 6 runs (101 to 167 atoms): 2 to 3 s each on one shared H100.", "rev-vdW-DF2 relaxation of a slab in our DFT code, 25 runs (90 to 167 atoms): 550 to 3,110 s each on 16 vCPUs (AMD EPYC, Intel Xeon).", "rev-vdW-DF2 single point on a slab in our DFT code, with a search for lower electronic states, 15 runs (90 to 167 atoms): 37 to 2,031 s each on 16 vCPUs (AMD EPYC, Intel Xeon).", "r²SCAN+rVV10 single point on a slab in our DFT code, with a search for lower electronic states, 7 runs (90 to 167 atoms): 142 to 303 s each on 16 vCPUs (AMD EPYC, Intel Xeon).", "optB88-vdW single point on a slab in our DFT code, with a search for lower electronic states, 7 runs (90 to 167 atoms): 597 to 2,111 s each on 16 vCPUs (AMD EPYC, Intel Xeon).", "RPBE single point on a slab in our DFT code, with a search for lower electronic states, 7 runs (90 to 167 atoms): 604 to 2,698 s each on 16 vCPUs (AMD EPYC, Intel Xeon)."]}